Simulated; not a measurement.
{"formula": "Sr2ZnPtO6", "space_group": "C2/m", "property": "relaxed structure and formation energy", "method": {"name": "r²SCAN", "program": "our DFT code", "known_error": "On oxides and halides in our tests, it missed measured formation enthalpies by 0.07 eV per atom and volumes by 1% on average. Its competing phases and elements may have used any of our builds. Put on one zero, their energies agreed within 0.13 meV per atom in nine of ten, but about one magnetic run in fifty ended in another state."}, "notes": ["A learned potential took the relaxation's first steps, and DFT finished it. No distortion of lower symmetry was looked for, except any that an order of spins or orbitals brings, so the crystal may be unstable against one.", "The values with spin–orbit coupling rest on a further run, with no atom moved and the spins started along c. All the others leave it out. In our tests on six compounds, our DFT code and VASP differed by 0.01 eV per atom on average in the coupling's effect on the formation energy.", "The hull is built from a list of measured and predicted phases of these elements, in the same method. Most of those were relaxed by a learned potential and then loosely by DFT, which in a few left the potential's cell as it was.", "In our tests the cohesive energies of 22 transition metals missed by 0.4 eV per atom on average, and a compound carries its elements' errors in proportion.", "The states at the Fermi level are averaged over about 0.1 eV.", "A label such as O1 counts that element's sites, in the structure's order.", "The formation energy is relative to fcc Sr (ferromagnetic in r²SCAN, unlike the real metal; the moments lower that metal by about 8 meV per Sr atom), hcp Zn, fcc Pt and O₂ molecules.", "Our list of phases has no other structure of this formula, so none was compared.", "Without a U, r²SCAN can turn an insulating oxide or halide with moments into a metal.", "The magnetic orders were compared without spin–orbit coupling, which is strong on Pt, and can change which is lowest.", "r²SCAN can give a metal moments that are too large, or that the real one lacks, and can choose the wrong order."], "caution": "Some of these results are doubtful; see the notes after them.", "structure": {"cell": {"a": 9.667, "b": 5.567, "c": 5.678, "beta": 125.69}, "sites": [["Sr", "4i", 0.2502, 0, 0.7473], ["Zn", "2a", 0, 0, 0], ["Pt", "2d", 0, 0.5, 0.5], ["O", "4i", 0.256, 0, 0.1929], ["O", "8j", 0.0338, 0.2547, 0.2919]], "relaxed_in": "r²SCAN", "before_relaxation": {"source": "a calculated one from the Open Quantum Materials Database", "space_group": "P-1", "cell": {"a": 5.566, "b": 5.567, "c": 5.596, "alpha": 60.45, "beta": 61.28, "gamma": 60.54}, "sites": [["Sr", "2i", 0.2471, 0.2497, 0.2524], ["Zn", "1a", 0, 0, 0], ["Pt", "1h", 0.5, 0.5, 0.5], ["O", "2i", 0.2076, 0.3018, 0.7124], ["O", "2i", 0.231, 0.7901, 0.6999], ["O", "2i", 0.3246, 0.7491, 0.1851]]}}, "values": {"formation_energy_eV_per_atom": -1.802, "energy_above_hull_meV_per_atom": 34, "cohesive_energy_eV_per_atom": 4.58, "band_gap_eV": 0.0, "states_at_fermi_level_per_eV_per_atom": 0.37, "unenhanced_sommerfeld_coefficient_mJ_per_K2_per_mol_of_atoms": 0.86, "density_g_per_cm3": 7.11, "volume_Å3_per_atom": 12.41, "magnetic_order": "ferromagnetic", "kind_of_order_is_decided_in_this_method": true, "net_moment_μB_per_formula_unit": 2.0, "formation_energy_with_spin_orbit_eV_per_atom": -1.823, "band_gap_with_spin_orbit_eV": 0.0, "states_at_fermi_level_with_spin_orbit_per_eV_per_atom": 0.26, "dimensions_of_bonding": 3, "is_polar": false, "nearest_neighbours_Å": {"Pt–O": 1.95, "Zn–O": 2.04, "Sr–O": 2.5}, "neighbours": {"Sr": "11 O at 2.50 to 3.01 Å [1 more O at 3.18 Å]", "Zn": "6 O (2 at 2.04 and 4 at 2.06 Å) [ZnO₆ octahedron]", "Pt": "6 O at 1.95 Å [PtO₆ octahedron]", "O1": "1 Pt at 1.95 Å, 1 Zn at 2.04 Å (Pt–O–Zn 159°) and 3 Sr (1 at 2.50 and 2 at 2.81 Å)", "O2": "1 Pt at 1.95 Å, 1 Zn at 2.06 Å (Pt–O–Zn 165°) and 4 Sr (2 at 2.60 to 2.61 and 2 at 2.98 to 3.01 Å)"}, "shortest_distances_of_other_pairs_Å": {"Sr–Zn": 3.41, "Sr–Pt": 3.41, "Sr–Sr": 3.92, "Zn–Pt": 3.93}, "lowest_mixture_of_other_formulas": [{"formula": "Sr3ZnPtO6", "space_group": "R-3c", "share_of_atoms": 0.629, "formation_energy_eV_per_atom": -2.246, "structure_is_from": "the Materials Project"}, {"formula": "Sr2Pt3O9", "space_group": "I23", "share_of_atoms": 0.2, "formation_energy_eV_per_atom": -1.404, "structure_is_by_analogy": true}, {"formula": "O2", "space_group": "C2/m", "share_of_atoms": 0.086, "formation_energy_eV_per_atom": -0.028, "structure_is_from": "the Materials Project"}, {"formula": "ZnO", "space_group": "P6_3mc", "share_of_atoms": 0.086, "formation_energy_eV_per_atom": -1.636, "structure_is_from": "the Materials Project"}], "energy_above_that_mixture_meV_per_atom": 34}, "notes_on_the_results": {"notes": ["The crystal's relaxation began in space group P-1 with 10 atoms in the primitive cell, and ended within 0.03 Å of the higher symmetry of space group C2/m.", "Through its 11 O, Sr shares faces with 4 Sr, 3 Zn and 3 Pt, edges with 2 Sr, 1 Zn and 1 Pt, and corners with 10 Sr. Through its 6 O, Zn shares faces with 6 Sr, edges with 2 Sr, and corners with 6 Pt. Through its 6 O, Pt shares faces with 6 Sr, edges with 2 Sr, and corners with 6 Zn.", "By the formula's charges, its Pt has four 5d electrons, and in an octahedron spin–orbit coupling usually leaves such an ion with no moment (J = 0). So the real crystal may well have no moments on Pt, and no order of them. In our tests K₂OsBr₆ and Ba₂YIrO₆ kept their moments even with the coupling, though both are really non-magnetic (Warzanowski et al., doi:10.1103/PhysRevB.108.125120, 2023; and Hammerath et al., arXiv:1707.06027, 2017)."]}, "run_times": {"relaxation_and_ground_state": ["The learned potential PET-MAD, first guess at the structure, which DFT may not use (10 atoms): 10 s on 4 vCPUs (Intel Xeon).", "Our DFT code, r²SCAN single point, 2 runs (10 atoms): 19 s (4×4×4 k-mesh, spin-polarised) and 19 s (6×6×6 k-mesh, light settings) on 4 vCPUs (AMD EPYC).", "Our DFT code, r²SCAN single point, 10 runs (spin-polarised, light settings): from 8 s (10 atoms, 6×6×6 k-mesh) to 29 s (40 atoms, 70 k-points) on 16 vCPUs (AMD EPYC), summing to 2.0 min.", "Our DFT code, r²SCAN relaxation, 8 runs: from 31 s (10 atoms, 9×9×9 k-mesh, spin-polarised, 2 steps) to 2.1 min (40 atoms, 84 k-points, spin-polarised, 9 steps) on 16 vCPUs, summing to 9.7 min.", "Our DFT code, r²SCAN single point with band energies, 2 runs (10 atoms, 800 k-points, spin-polarised): 27 s (bands at 21 k-points) and 37 s (bands at 868 k-points) on 16 vCPUs.", "Our DFT code, r²SCAN single point with density of states (10 atoms, 6×6×6 k-mesh, 12×12×12 k-mesh for the density of states, spin-polarised): 14 s on 16 vCPUs (AMD EPYC).", "Our DFT code, r²SCAN+SOC single point with density of states (10 atoms, 6×6×6 k-mesh, 12×12×12 k-mesh for the density of states): 75 s on 16 vCPUs (AMD EPYC).", "Together these used 3.9 vCPU-hours."]}}